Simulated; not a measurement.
{"property": "binding of a point defect to a dislocation", "host": "Si", "host_structure": "diamond-cubic", "dislocation": "90° Shockley partial", "burgers_vector": "1/6⟨112⟩, 2.22 Å long", "line": "⟨110⟩", "glide_plane": "{111}", "form": "glide set, with the double-period reconstruction", "defect": "Se in place of Si", "series": ["Substitutes for Si, and its vacancy, at the 90° Shockley partial (double period) in Si, by defect", "Se in place of Si at the dislocations of Si, by dislocation", "Substitutional Se at the 90° Shockley partial (double period) in diamond-cubic elements, by host"], "definition": "The defect's energy in the perfect crystal less that at its best place found at the core, each over the same cell without it, so that a positive value means attraction. The defect is defined by the atoms added and removed, and may take any shape. The main value has the Fermi level at the middle of each method's own gap, and on each side the charge that HSE06 makes stable there, among those found. The cores' own bands keep their filling.", "cell": "A periodic cell of 576 atoms, 15.4 Å long along the line, has two straight dislocations of opposite sign, joined by a ribbon of intrinsic stacking fault. Each lies 19 Å from the nearest other, and the cell was strained to cancel its mean stress, except along the line. One dislocation takes the defect.", "method": "Plane-wave PAW DFT in our DFT code, at 0 K, with no vibrations or spin–orbit coupling. Every run has a cutoff of 330 eV (the middle of its fade, and below the program's default for many elements) and Gaussian smearing of 0.01 eV. r²SCAN relaxed the structures, at its own lattice. The values in HSE06 and a dielectric-dependent r²SCAN hybrid (8.5% exact exchange, which is 1/ε∞ in r²SCAN) are single points on those. Each supercell's energy follows our DFT code's search for lower electronic states, magnetic ones included. The reference is a perfect supercell of 576 atoms with the same length along the line. Forces are under 0.02 eV/Å, at the k-point (¼, ¼, ¼). Charged cells have Kumagai and Oba's correction, with r²SCAN's static permittivity (a mean of 11.7), and the two cells are aligned by the potential at the atoms farthest from the cores. A charge counts only where our own test finds its carriers bound to the defect, and not spread through the cell or along a core. A carrier that only a hybrid's own relaxation would trap is missed.", "search": "At the core the learned potential PET-MAD made 79 relaxations, from unlike sites and from random leaps. At each charge of the main search another learned potential relaxed 59 starts. DFT relaxed 14 structures: the lowest of those and some sites picked for their strain or bonding, and at other charges its own lowest and some with a bond opened. The perfect crystal was searched likewise, with 6 in DFT.", "known_errors": "This kind of calculation missed its small check against measurements. In Si, r²SCAN binds neutral O 44% and neutral B 90% more strongly than measured, and neutral Au 53% more weakly, though measurements average over sites. A weaker check of sites, mostly against images of nitride alloys, passed with 9 of 10: in eight cases in GaN, AlN and diamond (four from one experiment) r²SCAN puts the solute on the observed side of the core, as its size alone would, and in GaN it picks the dislocation that gathers more Al, but not the one that gathers more Mg. Binding energies in other hosts, and the charge levels, are unchecked. In 15 repeats, a cell with 1.8 times the atoms changed r²SCAN's binding by 0.025 eV (3%) on average, and by up to 0.08 eV (20%) for a charged dopant in GaAs. In 5, a longer line changed it by 0.016 eV (1%) on average. In 29 random cases, two searches from different seeds, one twice as wide and neither with exchanges of atoms, gave main values within 0.05 eV in 25. For a vacancy and an interstitial in SiC they differed by 0.6 and 0.7 eV (19 and 66%). In 6 cases the energy at some charge differed by over 0.1 eV, so the other charges and the levels are less sure. On 67 bindings in 14 semiconductors, r²SCAN in VASP differed by 0.024 eV (2%) on average, and at most by 0.18 eV (43%), for Cu in InP. That leaves out five in which VASP ended in another spin state, and those in which it gave no value. In 58 tests of r²SCAN, PBEsol and RPBE on small cells, these settings gave forces within 0.5% of those at 600 eV with the default cores.", "charge": {"at_the_core": 0, "in_the_perfect_crystal": 1}, "binding_energy_eV": {"r²SCAN": 0.85, "HSE06": 0.85, "dielectric-dependent r²SCAN hybrid": 0.87}, "agreement": "All find attraction. They span 0.02 eV, or 2% of their mean size.", "by_charge": {"+2": {"r²SCAN at the core": "4 Si at 2.43–2.71 Å, 0.0 μB", "r²SCAN in the perfect crystal": "4 Si at 2.52 Å, 0.0 μB", "binding_eV": {"r²SCAN": 0.41, "HSE06": 0.34}}, "+1": {"r²SCAN at the core": "3 Si at 2.42–2.46 Å, 1.0 μB", "r²SCAN in the perfect crystal": "4 Si at 2.54 Å, 1.0 μB", "binding_eV": {"r²SCAN": 0.67, "HSE06": 0.69}}, "0": {"r²SCAN at the core": "3 Si at 2.34–2.59 Å, 0.0 μB", "r²SCAN in the perfect crystal": "4 Si at 2.55–2.56 Å, 0.0 μB", "binding_eV": {"r²SCAN": 1.04, "HSE06": 1.19}}, "−2": {"r²SCAN at the core": "not calculated", "r²SCAN in the perfect crystal": "leaves electrons in a band"}}, "charge_levels": {"about": "Transitions between the charges that count, in eV above the perfect crystal's valence edge, so with no shallow, hydrogen-like ones. HSE06 has only the charges that r²SCAN makes stable in or near its gap, at the core or in the crystal. The core's are given only within the window in which the clean core stays neutral, as judged by the clean array's bands and by opening a bond to trap two carriers.", "r²SCAN": {"crystal's_gap": 0.77, "in_the_perfect_crystal": {"+2/+1": 0.23, "+1/0": 0.58}, "window": [0.07, 0.59], "at_the_core": {"+1/0": 0.21}, "binding_eV_with_the_Fermi_level_at_the_window's_ends": [0.51, 1.04]}, "HSE06": {"crystal's_gap": 1.15, "in_the_perfect_crystal": {"+2/+1": 0.56, "+1/0": 0.92}, "window": [0.09, 0.97], "at_the_core": {"+2/+1": 0.2, "+1/0": 0.42}, "binding_eV_with_the_Fermi_level_at_the_window's_ends": [0.34, 1.19]}}, "by_place": {"about": "r²SCAN's binding at each unlike place that it relaxed, with the charge 0 there and in the perfect crystal.", "columns": ["x from the core's middle (Å)", "y", "the clean site's volume (% over the crystal's)", "nearest atoms", "binding (eV)"], "rows": [[0.3, -0.5, 0.8, "3 Si at 2.34–2.59 Å", 1.04], [-0.2, -0.5, 0.0, "3 Si at 2.34–2.59 Å", 1.04], [2.7, -0.4, 2.6, "4 Si at 2.40–2.66 Å", 0.72], [-2.7, -0.4, 3.5, "4 Si at 2.41–2.76 Å", 0.7], [-0.4, 3.0, 6.6, "4 Si at 2.35–2.91 Å", 0.51], [-2.2, -3.6, -5.9, "4 Si at 2.43–2.58 Å", 0.15], [10.1, 10.0, 0.1, "4 Si at 2.53–2.58 Å", 0.0, "between the dislocations"]]}, "structures_in_r²SCAN": {"about": "Of the main states. Atoms are given in Å from the guest, with z along the line, and at the core y normal to {111}. The crystal's nearest neighbours are 2.36 Å apart. A Löwdin charge depends on its basis, and suits only a comparison of the two places.", "clean_core": {"period_ang": 7.7, "in_7.70_ang_of_line": {"rings_of_3_4_5_or_7_atoms": {"5": 4, "7": 8}, "atoms_without_their_four_usual_neighbours": {}}, "shortest_and_longest_bonds_ang": {"Si–Si": [2.31, 2.46]}, "least_and_greatest_bond_angle_deg": [94, 134]}, "at_the_core": {"ang_from_the_core's_middle": 0.6, "side": "the extra half-plane's (compressed)", "clean_site's_Voronoi_volume_percent_over_the_crystal's": 0.8, "clean_site's_neighbours": {"Si": 4}, "electron's_potential_energy_at_the_clean_site_over_the_far_atoms'_eV": -0.13, "nearest_atoms": "3 Si at 2.34–2.59 Å", "ang_off_its_site": 1.14, "host_atoms_that_moved_over_0.3_bonds": 0, "Lowdin_charge_e": -0.09, "moment_added_to_the_cell_muB": 0.0, "atoms": ["Se 0.00 0.00 0.00", "Si -0.98 0.99 -1.88", "Si -0.23 -2.34 0.08", "Si -0.12 0.88 2.43", "Si 2.39 0.21 1.94", "Si 2.56 0.06 -2.16", "Si 0.43 0.02 -3.37", "Si -2.75 0.22 2.11", "Si 3.40 0.95 -0.07", "Si -3.18 0.22 -1.86", "Si 0.86 -3.12 -1.82", "Si 0.81 -2.99 2.08", "Si -0.38 3.30 -1.79", "Si -2.43 -2.98 0.10", "Si -0.25 3.26 2.08", "Si 2.93 -2.11 1.98", "Si -4.00 1.01 0.19", "Si 3.00 -2.23 -1.89"]}, "in_the_perfect_crystal": {"nearest_atoms": "4 Si at 2.54 Å", "ang_off_its_site": 0.0, "host_atoms_that_moved_over_0.3_bonds": 0, "Lowdin_charge_e": 0.04, "moment_added_to_the_cell_muB": 1.0, "guest's_Hirshfeld_moment_muB": 0.05, "charge_correction_eV": 0.07, "atoms": ["Se 0.00 0.00 0.00", "Si 0.00 2.54 0.00", "Si 1.20 -0.85 -2.07", "Si -2.39 -0.85 0.00", "Si 1.20 -0.85 2.07", "Si -0.02 0.01 -3.87", "Si -0.02 0.01 3.88", "Si -1.13 3.15 -1.95", "Si -2.22 -3.18 0.00", "Si -1.13 3.15 1.95", "Si 1.11 -3.18 -1.92", "Si -3.35 0.01 -1.95", "Si 2.26 3.15 0.00", "Si 1.11 -3.18 1.92", "Si -3.35 0.01 1.95", "Si 3.37 0.01 -1.92", "Si 3.37 0.01 1.92"]}}, "run_times": ["r²SCAN relaxation of the host alone in the dipole's cell, with a search for lower electronic states, in our DFT code (576 atoms): 339 s on 32 vCPUs (AMD EPYC).", "a search of a defect's sites and shapes, with the learned potential PET-MAD, 2 runs (576 atoms): 188 to 294 s each on 16 vCPUs (AMD EPYC).", "r²SCAN relaxation of the defect in the dipole's cell, with a search for lower electronic states, in our DFT code, 14 runs (576 atoms): 30 to 58 s each on one H100.", "relaxations with a learned potential, and not DFT, 8 runs (576 atoms): 3 to 14 s each on one shared H100.", "HSE06 single point of the defect in the dipole's cell, with a search for lower electronic states, in our DFT code, 3 runs (576 atoms): 52 to 53 s each on one H100.", "HSE06 single point of the host alone in the dipole's cell, with a search for lower electronic states, in our DFT code (576 atoms): 44 s on one H200.", "r²SCAN relaxation of carriers that the clean core traps, in the dipole's cell, with a search for lower electronic states, in our DFT code, 2 runs (576 atoms): 328 to 339 s each on 32 vCPUs (AMD EPYC).", "dielectric-dependent r²SCAN hybrid single point of the defect in the dipole's cell, with a search for lower electronic states, in our DFT code (576 atoms): 67 s on one H100.", "dielectric-dependent r²SCAN hybrid single point of the host alone in the dipole's cell, with a search for lower electronic states, in our DFT code (576 atoms): 54 s on one H200.", "r²SCAN relaxation of the host alone in the perfect supercell, with a search for lower electronic states, in our DFT code (576 atoms): 321 s on 32 vCPUs (AMD EPYC).", "r²SCAN relaxation of the defect in the perfect supercell, with a search for lower electronic states, in our DFT code, 6 runs (576 atoms): 30 to 69 s each on one H100.", "HSE06 single point of the defect in the perfect supercell, with a search for lower electronic states, in our DFT code, 3 runs (576 atoms): 51 to 53 s each on one H100.", "HSE06 single point of the host alone in the perfect supercell, with a search for lower electronic states, in our DFT code (576 atoms): 47 s on one H100.", "dielectric-dependent r²SCAN hybrid single point of the defect in the perfect supercell, with a search for lower electronic states, in our DFT code (576 atoms): 69 s on one H100.", "dielectric-dependent r²SCAN hybrid single point of the host alone in the perfect supercell, with a search for lower electronic states, in our DFT code (576 atoms): 56 s on one H200."]}